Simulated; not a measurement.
{"formula": "Sc2Zr8O19", "space_group": "P-4m2", "property": "band gap under pressure", "method": {"name": "r²SCAN, from cells of slightly less and more volume with the shape and atoms relaxed, at 0 K", "program": "dft", "known_error": "In our tests of r²SCAN on nine mostly stiff crystals without moments, the gap's dE/d ln V was on average 1.0 eV from the measured one and its dE/dP 7 meV per GPa, though a soft crystal's error per GPa can be many times that."}, "notes": ["The remaining notes are on the crystal's structure and ground state.", "The gap in r²SCAN is typically 20 to 30% too narrow, by our tests."], "values": {"gap_slope_with_pressure_meV_per_GPa": -11.2, "gap_slope_with_log_volume_eV": 2.28, "least_direct_gap_slope_with_log_volume_eV": 3.8, "hydrostatic_bulk_modulus_GPa": 203}, "structure": {"cell": {"a": 3.597, "c": 25.477}, "sites": [["Sc", "2g", 0, 0.5, 0.4479], ["Zr", "2g", 0, 0.5, 0.05], ["Zr", "2g", 0, 0.5, 0.2519], ["Zr", "2g", 0, 0.5, 0.6458], ["Zr", "2g", 0, 0.5, 0.8495], ["O", "1a", 0, 0, 0], ["O", "1b", 0.5, 0.5, 0], ["O", "1c", 0.5, 0.5, 0.5], ["O", "2e", 0, 0, 0.1048], ["O", "2e", 0, 0, 0.2091], ["O", "2e", 0, 0, 0.313], ["O", "2e", 0, 0, 0.4172], ["O", "2f", 0.5, 0.5, 0.0962], ["O", "2f", 0.5, 0.5, 0.1939], ["O", "2f", 0.5, 0.5, 0.2934], ["O", "2f", 0.5, 0.5, 0.3942]], "relaxed_in": "r²SCAN", "starting_structure": "a calculated one from the Alexandria database"}, "ground_state": {"method": "r²SCAN", "program": "dft", "energy_above_hull_meV_per_atom": 77, "band_gap_eV": 3.05, "magnetic_order": "none"}, "notes_on_the_results": {"notes": ["With 2% less and more volume (steps of 0.02 in ln V), and the shape and atoms relaxed, the pressure changes by +4.28 and −3.86 GPa, which is a bulk modulus of 203 GPa. Each 1% of volume changes a by 0.28% and c by 0.45%.", "The r²SCAN gap changes by −48 meV when squeezed and by +43 meV when stretched, so dE/d ln V is 2.28 eV and dE/dP is −11.2 meV per GPa.", "The least direct gap changes by −74 meV when squeezed and by +78 meV when stretched, so its dE/d ln V is 3.80 eV and its dE/dP is −18.7 meV per GPa."]}, "run_times": {"this_property": ["r²SCAN relaxation in a fixed cell, 5 runs (29 atoms, 128 k-points): from 43 s (4 steps) to 60 s (5 steps) on 16 vCPUs (AMD EPYC), summing to 4.2 min.", "r²SCAN single point with band energies, 3 runs (29 atoms, 49 k-points, bands at 26 k-points): 11 to 16 s each on 16 vCPUs (AMD EPYC), summing to 42 s.", "Together these used 78 vCPU-minutes."]}}